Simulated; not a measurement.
{"formula": "PbTiO3", "space_group": "C2/m", "property": "band gap under pressure", "method": {"name": "r²SCAN+rVV10, from cells of slightly less and more volume with the shape and atoms relaxed, at 0 K", "program": "dft", "known_error": "In our tests of r²SCAN on nine mostly stiff crystals without moments, the gap's dE/d ln V was on average 1.0 eV from the measured one and its dE/dP 7 meV per GPa, though a soft crystal's error per GPa can be many times that."}, "notes": ["Its molecules, chains or layers are only weakly bound to one another, so the modulus, and any slope per GPa, is rough.", "The slopes leave out spin–orbit coupling, which can change them.", "The remaining notes are on the crystal's structure and ground state.", "The gap in r²SCAN+rVV10 is typically 20 to 30% too narrow, by our tests.", "With spin–orbit coupling a gap in r²SCAN+rVV10 is usually too narrow, so it needn't be nearer the real one than the gap without."], "caution": "Some of these results are doubtful; see the notes after them.", "structure": {"cell": {"a": 13.929, "b": 3.514, "c": 6.817, "beta": 113.31}, "sites": [["Pb", "4i", 0.1072, 0, 0.308], ["Ti", "4i", 0.3415, 0, 0.1669], ["O", "4i", 0.1814, 0, 0.9575], ["O", "4i", 0.3224, 0, 0.4108], ["O", "4i", 0.4804, 0, 0.2355]], "relaxed_in": "r²SCAN+rVV10", "starting_structure": "a calculated one from the Alexandria database"}, "values": {"gap_slope_with_pressure_meV_per_GPa": 3.9, "gap_slope_with_log_volume_eV": -0.27, "least_direct_gap_slope_with_log_volume_eV": 3.94, "hydrostatic_bulk_modulus_GPa": 70.6}, "measured": ["Measured on PbTiO3 (tetragonal perovskite, P4mm): bulk modulus 88 GPa (single crystal, Brillouin light scattering).", "Measured on PbTiO3 (tetragonal perovskite, P4mm): bulk modulus 82.4 GPa (Birch-Murnaghan fit, K0' assumed 4.0, X-ray diffraction compression)."], "ground_state": {"method": "r²SCAN+rVV10", "program": "dft", "energy_above_hull_meV_per_atom": 127, "band_gap_eV": 2.74, "band_gap_with_spin_orbit_eV": 2.54, "magnetic_order": "none"}, "notes_on_the_results": {"notes": ["With 2% less and more volume (steps of 0.02 in ln V), and the shape and atoms relaxed, the pressure changes by +1.55 and −1.27 GPa, which is a bulk modulus of 70.6 GPa. Each 1% of volume changes a by 0.27%, b by 0.12% and c by 0.74%, and the angles too.", "The r²SCAN+rVV10 gap changes by +3 meV when squeezed and by −8 meV when stretched, so dE/d ln V is −0.27 eV and dE/dP is 3.9 meV per GPa. The two sides differ, so that slope is rough.", "The least direct gap changes by −78 meV when squeezed and by +80 meV when stretched, so its dE/d ln V is 3.94 eV and its dE/dP is −55.8 meV per GPa.", "In this method a strain lowers the structure's energy, so it is mechanically unstable, and these results are for it with its symmetry kept.", "A slope of under 1 eV in the volume is within the method's error, so even its sign is unsure.", "The remaining notes are on the crystal's structure and ground state.", "The crystal lies 127 meV per atom above another structure of this formula, a measured one (COD 2107521) in space group P4mm."]}, "run_times": {"this_property": ["r²SCAN+rVV10 relaxation in a fixed cell, 9 runs (10 atoms, 288 k-points): from 11 s (1 step) to 30 s (4 steps) on 16 vCPUs (Intel Xeon), summing to 3.2 min.", "r²SCAN+rVV10 single point with band energies, 3 runs (10 atoms, 64 k-points, bands at 75 k-points): 16 to 26 s each on 4 vCPUs (Intel Xeon), summing to 67 s.", "Together these used 56 vCPU-minutes."]}}